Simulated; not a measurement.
{"formula": "Ba2PuO6", "space_group": "C2/m", "property": "relaxed structure and formation energy", "method": {"name": "r²SCAN", "program": "dft", "known_error": "On compounds of Pa to Cm in our tests, with or without rVV10, it missed over 50 measured formation enthalpies by 0.07 to 0.08 eV per atom and 147 volumes by 2.2% on average."}, "notes": ["A learned potential took the relaxation's first steps, and DFT finished it. No distortion of lower symmetry was looked for, except any that an order of spins or orbitals brings, so the crystal may be unstable against one.", "The values with spin–orbit coupling rest on a further run, with no atom moved and the spins started along c. All the others leave it out. With Pa to Cm we haven't tested the coupling's effect on the formation energy against measurement, and it can differ much between functionals and between programs.", "The hull is built from a list of measured and predicted phases of these elements, in the same method. Most of those were relaxed by a learned potential and then loosely by DFT, which in a few left the potential's cell as it was.", "In our tests the cohesive energies of Th to Cm missed by up to 1 eV per atom.", "The density takes Pu's mass number as 244.", "A label such as O1 counts that element's sites, in the structure's order.", "The formation energy is relative to bcc Ba, distorted δ-Pu (not its usual form, antiferromagnetic in r²SCAN, unlike the real metal) and O₂ molecules.", "Our list of phases has no other structure of this formula, so none was compared.", "A partly filled 5f shell has several states in r²SCAN, and a calculation can end in one that is up to 0.1 eV per atom above the lowest, with another gap and another ranking of the magnetic orders. An order of the 5f electrons can distort a crystal far more here than it really does: in our tests it strained a cubic one by 3.5%.", "The moments on plutonium are the spins alone, without the orbital moment, which opposes the spin and is usually as large or larger. The real moments on plutonium, and their order, may be quite different, or they may vanish.", "Plutonium has no stable isotope, so this crystal is radioactive.", "Its two gaps alone don't show whether spin–orbit coupling has inverted the bands.", "r²SCAN can choose the wrong magnetic order, or give one to a crystal that really has none."], "values": {"formation_energy_eV_per_atom": -2.601, "energy_above_hull_meV_per_atom": 111, "cohesive_energy_eV_per_atom": 5.31, "band_gap_eV": 0.06, "gap_is_direct": false, "least_direct_gap_eV": 0.11, "density_g_per_cm3": 6.46, "volume_Å3_per_atom": 17.55, "magnetic_order": "ferromagnetic", "kind_of_order_is_decided_in_this_method": true, "net_moment_μB_per_formula_unit": 2.0, "formation_energy_with_spin_orbit_eV_per_atom": -2.7, "band_gap_with_spin_orbit_eV": 0.07, "dimensions_of_bonding": 3, "is_polar": false, "nearest_neighbours_Å": {"Pu–O": 1.95, "Ba–O": 2.68}, "neighbours": {"Ba": "9 O (7 at 2.68 to 2.94 and 2 at 3.32 Å) [2 more O at 3.45 Å]", "Pu": "6 O (4 at 1.95 and 2 at 1.96 Å) [PuO₆ octahedron, angles 85 to 95°]", "O1": "1 Pu at 1.96 Å and 3 Ba (1 at 2.68 and 2 at 2.94 Å)", "O2": "1 Pu at 1.95 Å and 3 Ba (1 at 2.76, 1 at 2.78 and 1 at 3.32 Å)"}, "shortest_distances_of_other_pairs_Å": {"Ba–Pu": 3.69}, "lowest_mixture_of_other_formulas": [{"formula": "BaPuO4", "space_group": "Pbcm", "share_of_atoms": 0.667, "formation_energy_eV_per_atom": -3.025, "structure_is_by_analogy": true}, {"formula": "BaO2", "space_group": "I4/mmm", "share_of_atoms": 0.333, "formation_energy_eV_per_atom": -2.087, "structure_is_from": "the Materials Project"}], "energy_above_that_mixture_meV_per_atom": 111}, "structure": {"cell": {"a": 10.709, "b": 5.725, "c": 6.308, "beta": 125.24}, "sites": [["Ba", "4i", 0.2346, 0, 0.7299], ["Pu", "2a", 0, 0, 0], ["O", "4i", 0.2176, 0, 0.1379], ["O", "8j", 0.0474, 0.2304, 0.2641]], "relaxed_in": "r²SCAN", "before_relaxation": {"source": "a calculated one from the Alexandria database", "space_group": "P4/mnc", "cell": {"a": 6.108, "c": 9.012}, "sites": [["Ba", "4d", 0, 0.5, 0.25], ["Pu", "2a", 0, 0, 0], ["O", "4e", 0, 0, 0.221], ["O", "8h", 0.1468, 0.2855, 0]]}}, "notes_on_the_results": {"notes": ["The crystal's relaxation began in space group P4/mnc with 18 atoms in the primitive cell, and didn't keep that symmetry.", "Through its 9 O, Ba shares faces with 1 Ba and 1 Pu, edges with 4 Ba and 3 Pu, and corners with 6 Ba. Through its 6 O, Pu shares faces with 2 Ba, and edges with 6 Ba.", "The band gap is indirect, from a point near k = (0.6, 0, 0.29) to a point near k = (0.55, 0, −0.5). At their nearest, the two edges' k-points lie 0.25 Å⁻¹ apart. Both edges of the gap belong to the minority spin. The least direct gap within one spin lies at a point near k = (0.57, 0, −0.57). r²SCAN puts the filled 5f levels of plutonium too high and the empty ones too low, so the real gap may be much wider than r²SCAN's, as it was by 1.5 to 2 eV in our tests of three dioxides. Here k is in the reciprocal axes of the conventional cell."]}, "run_times": {"relaxation_and_ground_state": ["The learned potential PET-OMat, first guess at the structure, which DFT may not use (18 atoms): 8 s on 4 vCPUs (AMD EPYC).", "r²SCAN single point, 10 runs (18 atoms): from 19 s (64 k-points, light settings) to 87 s (128 k-points, spin-polarised, light settings) on 4 vCPUs (Intel Xeon), summing to 8.6 min.", "r²SCAN single point, 28 runs (spin-polarised): from 13 s (18 atoms, 64 k-points, light settings) to 5.0 min (72 atoms, 32 k-points, light settings) on 16 vCPUs, summing to 47 min.", "r²SCAN single point, 4 runs (72 atoms, spin-polarised): from 13 min (32 k-points, light settings) to 30 min (216 k-points) on 32 vCPUs (Intel Xeon), summing to 96 min.", "r²SCAN relaxation, 19 runs (spin-polarised): from 26 s (18 atoms, 294 k-points, 2 steps) to 1.8 h (72 atoms, 84 k-points, 9 steps) on 16 vCPUs, summing to 8.3 h.", "r²SCAN relaxation, 4 runs (72 atoms, 216 k-points, spin-polarised): from 27 min (2 steps) to 4.6 h (8 steps) on 32 vCPUs (Intel Xeon), summing to 11 h.", "r²SCAN relaxation, unconverged (72 atoms, 40 k-points, spin-polarised, 30 steps): 49 min on 16 vCPUs (AMD EPYC).", "r²SCAN single point with band energies, 5 runs (9 atoms, 288 k-points, spin-polarised): from 10 s (bands at 11 k-points) to 66 s (bands at 229 k-points) on 16 vCPUs, summing to 2.8 min.", "r²SCAN single point with band energies, 2 runs (9 atoms, 72 k-points, bands at 19 k-points, spin-polarised): 43 to 46 s each on 4 vCPUs (Intel Xeon).", "r²SCAN+SOC single point with band energies, 2 runs (9 atoms, 72 k-points): 21 s (bands at 19 k-points) and 2.5 min (with a search for the band edges over many further k-points) on 16 vCPUs.", "Together these used 548 vCPU-hours."]}}